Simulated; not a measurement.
{"formula": "MgPdAu2", "space_group": "P4/mmm", "property": "electric field gradients and quadrupole couplings", "method": {"name": "r²SCAN", "program": "our DFT code", "known_error": "These runs use's own PAW data, which differ from the ground state's."}, "notes": ["The gradients are for atoms at rest. Vzz is the tensor's principal value of largest size. A coupling is the size of eQVzz/h, for the isotope's tabulated quadrupole moment Q (Stone, IAEA, INDC(NDS)-0833, 2021).", "Spin–orbit coupling is left out, which can move the gradients at and beside Au. In our tests it moved some heavy elements' by next to nothing, and Bi's in Bi₂Se₃ by over half."], "caution": "Some of these results are doubtful; see the notes after them.", "structure": {"cell": {"a": 4.019, "c": 4.051}, "sites": [["Mg", "1a", 0, 0, 0], ["Pd", "1c", 0.5, 0.5, 0], ["Au", "2e", 0, 0.5, 0.5]], "relaxed_in": "r²SCAN", "starting_structure": "a calculated one from the Alexandria database"}, "values": {"sites": {"Mg": {"Vzz_1e21_V_per_m2": 0.35, "asymmetry": 0.0, "isotope": "25Mg", "quadrupole_coupling_size_MHz": 1.67, "highest_NQR_line_MHz": 0.501}, "Pd": {"Vzz_1e21_V_per_m2": -4.69, "asymmetry": 0.0, "isotope": "105Pd", "quadrupole_coupling_size_MHz": 74.8, "highest_NQR_line_MHz": 22.4}, "Au": {"Vzz_1e21_V_per_m2": -13.0, "asymmetry": 0.67, "Vzz_axis": "at right angles to c", "isotope": "197Au", "quadrupole_coupling_size_MHz": 172, "highest_NQR_line_MHz": 92.0}}}, "ground_state": {"method": "r²SCAN", "program": "our DFT code", "energy_above_hull_meV_per_atom": 0, "magnetic_order": "none"}, "notes_on_the_results": {"notes": ["By Löwdin's projections in our DFT code, Au's d orbitals hold 9.77 electrons, and dxy + dx²−y² − (dxz + dyz)/2 − dz² is +0.02, with z along the axis of Vzz. These counts move charge from anions to cations, so they compare only between sites with like neighbours, and to about 0.03 electron. A positive imbalance makes Vzz more positive, but uneven p orbitals, which aren't counted, often outweigh it.", "The gradient at Pd is what is left of large parts that cancel. In our repeats of gradients over 0.3 × 10²¹ V/m² that passed our other checks, our DFT code's and VASP's sizes differed by over a quarter at 3 of 36 sites of Pd.", "The gradient at Au is less sure than the known error says. Those of linear gold(I) were 11 to 38% too small, and those of square-planar gold(III) up to 1.9 mm/s off, most of all where the measured one is near zero.", "At Mg and Pd, a coarser mesh of k-points may change the gradient by up to a quarter, or by 0.04 × 10²¹ V/m² where it is small."]}, "run_times": {"this_property": ["Our DFT code, r²SCAN single point with electric field gradients (4 atoms, 14,896 k-points): 85 s on 4 vCPUs (Intel Xeon).", "Our DFT code, r²SCAN single point with electric field gradients on a coarser k-mesh as a check (4 atoms, 5,600 k-points): 20 s on 4 vCPUs (Intel Xeon).", "Our DFT code, r²SCAN single point (4 atoms, 3,168 k-points): 20 s on 4 vCPUs (AMD EPYC).", "Together these used 8.3 vCPU-minutes."]}}